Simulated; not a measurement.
{"formula": "La4NiAl3O12", "space_group": "I4/mmm", "property": "refractive index and optical absorption", "method": {"name": "r²SCAN+U by independent particles, moved to HSE06's gap, without excitons, local fields, phonons or spin–orbit coupling", "program": "dft", "known_error": "We have no test on magnets, and in our tests on 54 other crystals with direct gaps over 1.2 eV, it missed the refractive index measured below the gap by 3% on average."}, "notes": ["The onsets share the error of HSE06's gap. In our tests on 44 magnetic insulators of 3d metals, HSE06 missed the measured gap, mostly an edge of absorption, by 0.7 eV on average, and was usually too wide.", "The remaining notes are on the crystal's structure and ground state.", "In our tests on oxides, the gap in r²SCAN with a U missed measured ones by 0.5 eV on average, and was about as often too wide as too narrow.", "r²SCAN+U can choose the wrong magnetic order, or give one to a crystal that really has none.", "With a U, an order of the d orbitals can distort a crystal far more than it really does."], "caution": "Some of these results are doubtful; see the notes after them.", "values": {"refractive_index_at_long_wavelengths": 2.13, "electronic_permittivity": 4.52, "refractive_index_at_589_nm": 2.21, "refractive_index_at_589_nm_by_polarisation": {"across c": 2.16, "along c": 2.3}, "birefringence_at_long_wavelengths": 0.098, "birefringence_at_589_nm": 0.136, "abbe_number": null, "onset_of_direct_absorption_at_1_per_μm_eV": 2.48, "onset_above_band_gap_eV": 0.24, "onset_of_direct_absorption_at_10_per_μm_eV": 3.26, "direct_absorption_at_589_nm_per_μm": 0, "efficiency_of_an_ideal_solar_cell_0.5_μm_thick_by_direct_absorption_percent": 7.9}, "structure": {"cell": {"a": 7.637, "c": 7.517}, "sites": [["La", "8f", 0.25, 0.25, 0.25], ["Ni", "2a", 0, 0, 0], ["Al", "2b", 0, 0, 0.5], ["Al", "4c", 0, 0.5, 0], ["O", "4d", 0, 0.5, 0.25], ["O", "4e", 0, 0, 0.2464], ["O", "8i", 0.2571, 0, 0], ["O", "8j", 0.253, 0.5, 0]], "relaxed_in": "r²SCAN+U (U = 2.4 eV on Ni)", "starting_structure": "a calculated one from the Alexandria database"}, "ground_state": {"method": "r²SCAN+U", "program": "dft", "energy_above_hull_meV_per_atom": 34, "magnetic_order": "antiferromagnetic", "kind_of_order_is_decided_in_this_method": false}, "notes_on_the_results": {"notes": ["Every transition is moved up by 1.51 eV, which makes the least direct gap 2.24 eV, as in HSE06. That is also its band gap. The calculated cell, of 40 atoms, is nearly 8 copies of a smaller one, whose bands it folds together, so the least direct gap here may be an indirect gap of that smaller cell.", "The transition across r²SCAN+U's least direct gap is forbidden or nearly so: its Kane energy 2|p|²/m is under 0.01 eV. No transition at that point up to 3.0 eV higher has a mean Kane energy of 1 eV.", "The polarisations' onsets lie close together: their spread, from where one reaches 1 per μm to where all do, is 0.02 eV.", "Up to 9 eV, the mean ε₂, smoothed by 0.1 eV, has 5 peaks, of which the lowest in energy and the most prominent are 0.35 at 2.6 eV, 1.8 at 3.9 eV, 1.5 at 5.5 eV and 5.2 at 7.5 eV.", "The mean index rises by 0.0986 from 656 to 486 nm, for an Abbe number of 12.3, which doesn't count, since the crystal absorbs at or near those wavelengths.", "Sunlight (AM1.5G) offers 10.0 mA/cm² above the band gap of 2.24 eV, of which a film 500 nm thick on a mirror, with no reflection at its front, absorbs 4.5. With only the radiative loss of a perfect absorber with that gap, a film's efficiency would be 7.9%. That is as uncertain as the absorption near the edge.", "The shift exceeds the gap that it corrects, so the strength of the absorption near the edge is uncertain. Where that absorption is strong, the index is uncertain too, even at long wavelengths. In a magnet one shift for all transitions is crude, and those within an ion's own shell, which colour many such crystals, are missing. r²SCAN+U misplaces the f levels of La, so the transitions from or to them are unreliable.", "The remaining notes are on the crystal's structure and ground state.", "The crystal's relaxation began in space group Im-3m with 20 atoms in the primitive cell, and didn't keep that symmetry.", "The magnetic order is undecided, since the lowest states are too close to rank with confidence."]}, "run_times": {"this_property": ["HSE06 single point with band energies (40 atoms, 3×3×3 k-mesh, bands at 5 k-points, spin-polarised): 52 s on 32 vCPUs (AMD EPYC).", "r²SCAN+U single point with independent-particle optics (40 atoms, 96 k-points, 48-point k-mesh for the optics, 352 bands, k·p interpolation between the k-points, spin-polarised): 1.7 min on 16 vCPUs (AMD EPYC).", "r²SCAN+U single point with independent-particle optics (40 atoms, 96 k-points, 1 k-point for the optics, 155 empty bands, spin-polarised): 49 s on 16 vCPUs (AMD EPYC).", "Together these used 68 vCPU-minutes."]}}